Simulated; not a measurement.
{"series": "H₂ molecules in amorphous In–Ga–Zn oxide (In:Ga:Zn = 1:4:1)", "what_changes": "the site", "about": "These values are gathered from the members' own records, and the series may have further members that aren't given here. A pair of members is compared in the methods that have both. The methods disagree on it if two put it in opposite orders, each by more than any stated margin, and it's otherwise too close to tell if one is within that margin. Signs are counted likewise. A percentage is null where the mean size is within the margin. Agreement between methods doesn't show that they're right.", "quantities": [{"quantity": "the formation energy at charge 0, where H₂ stays whole, in eV", "methods_and_checks": ["Plane-wave PAW DFT, in periodic amorphous cells of about 72 metal atoms that a learned potential quenched and r²SCAN relaxed. r²SCAN found the structures, and the hybrids are single points there. DD-PBE0 has 1/ε∞ of exact exchange, and HISS is a double range-separated hybrid. \"HSE06, relaxed\" is no single point, but has each structure converged again in HSE06. At each charge DFT relaxed starting structures about the site, and for a full shell that stayed there a learned potential proposed more. The lowest form at the site was taken, which needn't be the lowest in the cell. Where hops were searched, it then settled, step by step, into any lower minimum that it reaches with its electrons kept, either over less than 0.2 eV or, if that minimum is no hop away, by a way no higher than its lowest hop. Values are for the settled form unless they say otherwise. Only intact H₂ was searched, and a split pair may lie lower. Its turning is treated as a harmonic vibration, which is crude in a wide void. A formation energy has the Fermi level at the conduction edge, counts O from ½O₂ and H from ½H₂ at rest, and has Kumagai and Oba's correction for a charge's images. A level (q/q′) is the Fermi level at which those charges tie. Levels are counted from the same method's conduction edge in the perfect cell, with its atoms at rest, so a negative one is in the gap and a positive one in the band. A site that has no such form, as one that traps nothing, has no value. From each method's conduction edge, 29 levels lay on average 0.57 eV higher in r²SCAN than in the RPA with G₀W₀'s edge, and 0.40 higher in HSE06 (19 and 14% of G₀W₀'s gap). DD-PBE0's and HISS's differed from the RPA's by 2 and 5% of it (root mean squares), though their gaps are 17% wider. In a larger sample r²SCAN's offset from the RPA was about 60% greater in Ga₂O₃ than in In-rich films, and HSE06's 35% (from seven and eight levels), so both probably understate a fall in levels with Ga. Shallow forms may ionise in a larger cell, and are commonest in films with little Ga. We found no measured energy of H₂ in such a film, so that is unchecked. In crystalline ZnO, r²SCAN's harmonic H–H stretch was 1.4% under the one that measured lines imply."], "members": [{"member": "cell 1, site 92", "r²SCAN": 0.11, "HSE06": 0.23, "DD-PBE0": 0.21, "HISS": 0.17, "HSE06, relaxed": 0.23}, {"member": "cell 2, site 144", "r²SCAN": 0.28, "HSE06": 0.37, "DD-PBE0": 0.35, "HISS": 0.29, "HSE06, relaxed": 0.37}, {"member": "cell 3, site 74", "r²SCAN": 0.2, "HSE06": 0.33, "DD-PBE0": 0.31, "HISS": 0.29, "HSE06, relaxed": 0.33}, {"member": "cell 4, site 124", "r²SCAN": 0.15, "HSE06": 0.24, "DD-PBE0": 0.22, "HISS": 0.17, "HSE06, relaxed": 0.25}, {"member": "cell 5, site 155", "r²SCAN": 0.19, "HSE06": 0.29, "DD-PBE0": 0.27, "HISS": 0.21, "HSE06, relaxed": 0.29}, {"member": "cell 6, site 122", "r²SCAN": 0.05, "HSE06": 0.14, "DD-PBE0": 0.13, "HISS": 0.09, "HSE06, relaxed": 0.14}, {"member": "cell 7, site 104", "r²SCAN": 0.29, "HSE06": 0.39, "DD-PBE0": 0.36, "HISS": 0.3, "HSE06, relaxed": 0.38}, {"member": "cell 8, site 129", "r²SCAN": 0.26, "HSE06": 0.37, "DD-PBE0": 0.35, "HISS": 0.3, "HSE06, relaxed": 0.38}], "agreement": {"margin": 0.05, "all methods": {"on_each_member's_sign": {"agree": 7, "disagree": 0, "too_close_to_tell": 1}, "on_each_pair's_order": {"agree": 17, "disagree": 0, "too_close_to_tell": 11}}, "HSE06 against r²SCAN": {"on_each_member's_sign": {"agree": 7, "disagree": 0, "too_close_to_tell": 1}, "on_each_pair's_order": {"agree": 19, "disagree": 0, "too_close_to_tell": 9}, "mean_difference": 0.104, "mean_absolute_difference_as_percent_of_the_mean_size": 54.2, "mean_absolute_difference_in_changes_between_members_as_percent_of_their_mean_size": 17.1}, "DD-PBE0 against r²SCAN": {"on_each_member's_sign": {"agree": 7, "disagree": 0, "too_close_to_tell": 1}, "on_each_pair's_order": {"agree": 18, "disagree": 0, "too_close_to_tell": 10}, "mean_difference": 0.0837, "mean_absolute_difference_as_percent_of_the_mean_size": 43.8, "mean_absolute_difference_in_changes_between_members_as_percent_of_their_mean_size": 17.1}, "HISS against r²SCAN": {"on_each_member's_sign": {"agree": 7, "disagree": 0, "too_close_to_tell": 1}, "on_each_pair's_order": {"agree": 17, "disagree": 0, "too_close_to_tell": 11}, "mean_difference": 0.0362, "mean_absolute_difference_as_percent_of_the_mean_size": 19.0, "mean_absolute_difference_in_changes_between_members_as_percent_of_their_mean_size": 31.0}, "HSE06, relaxed against r²SCAN": {"on_each_member's_sign": {"agree": 7, "disagree": 0, "too_close_to_tell": 1}, "on_each_pair's_order": {"agree": 18, "disagree": 0, "too_close_to_tell": 10}, "mean_difference": 0.105, "mean_absolute_difference_as_percent_of_the_mean_size": 54.9, "mean_absolute_difference_in_changes_between_members_as_percent_of_their_mean_size": 18.1}}}, {"quantity": "the barrier of the lowest hop found at charge 0 (H₂ moves to another place), in eV", "methods_and_checks": ["Plane-wave PAW DFT, in periodic amorphous cells of about 72 metal atoms that a learned potential quenched and r²SCAN relaxed. r²SCAN found the structures, and the hybrids are single points there. DD-PBE0 has 1/ε∞ of exact exchange, and HISS is a double range-separated hybrid. \"HSE06, relaxed\" is no single point, but has each structure converged again in HSE06. At each charge DFT relaxed starting structures about the site, and for a full shell that stayed there a learned potential proposed more. The lowest form at the site was taken, which needn't be the lowest in the cell. Where hops were searched, it then settled, step by step, into any lower minimum that it reaches with its electrons kept, either over less than 0.2 eV or, if that minimum is no hop away, by a way no higher than its lowest hop. Values are for the settled form unless they say otherwise. Only intact H₂ was searched, and a split pair may lie lower. Its turning is treated as a harmonic vibration, which is crude in a wide void. A hop moves an O or H by over 1.5 Å to another site, or changes what an H is bonded to. It keeps any trapped electrons at every minimum and saddle on its way, and in r²SCAN has a barrier back of at least 0.15 eV. Its barrier is r²SCAN's highest saddle over the start, with no zero-point energy or correction for images. Where it has several, those within 0.1 eV of that one were tested too, and some lower ones, as where its prefactor is large. Its rate adds the waiting time over any of them that lengthens the wait by a quarter or more in some method. An untested one may still be the slowest. A rate is along that one way, and counts no time in any minimum but the start. A hop's end may fall further. A single hop may be undone, so these aren't the activation energies of diffusion. A hop is a site's lowest of its sort in r²SCAN, even where the defect would sooner ionise. A site has no value where none of that sort was converged, and may have none where its search suggests a lower one, so those that have one needn't be typical. Nor has it one in a method in which the hop is shallow, with a filled level at its start or a counted saddle over the conduction edge or within 0.3 eV of it. Against the RPA at the same structures, 36 barriers of defects with H were on average 12% lower in r²SCAN, and 7 to 8% in HSE06 and DD-PBE0, while HISS's scattered by 12%. For 24 of bare vacancies, the root mean square difference was 5% in HSE06 and DD-PBE0, 10% in r²SCAN and 14% in HISS. Converged again in cells eight times as large, in r²SCAN at the lower cutoff, 61 barriers moved by 0.10 eV (root mean square; 12% of their mean), and most where the defect rearranges the film widely. Nine more had saddles whose filled level lay over r²SCAN's conduction edge or within 0.3 eV of it, and at least four of those ionised. Even with their electrons kept at the defect, the nine fell by 25% on average (17% in HSE06 at those structures), and two by over 75%. We found no measured barrier or rate that is known to be this defect's, so these values are unchecked. Models of films' anneals and transistors' drift that were built on like calculations have missed their tests against measurements."], "members": [{"member": "cell 1, site 92", "r²SCAN": 0.73, "HSE06": 0.75, "DD-PBE0": 0.75, "HISS": 0.76, "HSE06, relaxed": 0.75}, {"member": "cell 2, site 144", "r²SCAN": 1.26, "HSE06": 1.28, "DD-PBE0": 1.29, "HISS": 1.34, "HSE06, relaxed": 1.27}, {"member": "cell 3, site 74", "r²SCAN": 1.01, "HSE06": 0.98, "DD-PBE0": 0.98, "HISS": 0.98, "HSE06, relaxed": 0.98}, {"member": "cell 5, site 155", "r²SCAN": 2.22, "HSE06": 2.23, "DD-PBE0": 2.27, "HISS": 2.37, "HSE06, relaxed": 2.23}, {"member": "cell 6, site 122", "r²SCAN": 1.05, "HSE06": 1.07, "DD-PBE0": 1.06, "HISS": 1.08, "HSE06, relaxed": 1.07}, {"member": "cell 7, site 104", "r²SCAN": 0.66, "HSE06": 0.65, "DD-PBE0": 0.64, "HISS": 0.64, "HSE06, relaxed": 0.65}, {"member": "cell 8, site 129", "r²SCAN": 0.64, "HSE06": 0.61, "DD-PBE0": 0.62, "HISS": 0.63, "HSE06, relaxed": 0.62}], "agreement": {"margin": 0.05, "all methods": {"on_each_member's_sign": {"agree": 7, "disagree": 0}, "on_each_pair's_order": {"agree": 19, "disagree": 0, "too_close_to_tell": 2}}, "HSE06 against r²SCAN": {"on_each_member's_sign": {"agree": 7, "disagree": 0}, "on_each_pair's_order": {"agree": 19, "disagree": 0, "too_close_to_tell": 2}, "mean_difference": 0.0, "mean_absolute_difference_as_percent_of_the_mean_size": 1.8, "mean_absolute_difference_in_changes_between_members_as_percent_of_their_mean_size": 4.5}, "DD-PBE0 against r²SCAN": {"on_each_member's_sign": {"agree": 7, "disagree": 0}, "on_each_pair's_order": {"agree": 19, "disagree": 0, "too_close_to_tell": 2}, "mean_difference": 0.00571, "mean_absolute_difference_as_percent_of_the_mean_size": 2.4, "mean_absolute_difference_in_changes_between_members_as_percent_of_their_mean_size": 6.1}, "HISS against r²SCAN": {"on_each_member's_sign": {"agree": 7, "disagree": 0}, "on_each_pair's_order": {"agree": 19, "disagree": 0, "too_close_to_tell": 2}, "mean_difference": 0.0329, "mean_absolute_difference_as_percent_of_the_mean_size": 4.6, "mean_absolute_difference_in_changes_between_members_as_percent_of_their_mean_size": 12.5}, "HSE06, relaxed against r²SCAN": {"on_each_member's_sign": {"agree": 7, "disagree": 0}, "on_each_pair's_order": {"agree": 19, "disagree": 0, "too_close_to_tell": 2}, "mean_difference": 0.0, "mean_absolute_difference_as_percent_of_the_mean_size": 1.6, "mean_absolute_difference_in_changes_between_members_as_percent_of_their_mean_size": 4.0}}}, {"quantity": "the barrier of the lowest hop found at charge 0 (from H₂ to one H on metal and a hydroxyl), in eV", "methods_and_checks": ["Plane-wave PAW DFT, in periodic amorphous cells of about 72 metal atoms that a learned potential quenched and r²SCAN relaxed. r²SCAN found the structures, and the hybrids are single points there. DD-PBE0 has 1/ε∞ of exact exchange, and HISS is a double range-separated hybrid. \"HSE06, relaxed\" is no single point, but has each structure converged again in HSE06. At each charge DFT relaxed starting structures about the site, and for a full shell that stayed there a learned potential proposed more. The lowest form at the site was taken, which needn't be the lowest in the cell. Where hops were searched, it then settled, step by step, into any lower minimum that it reaches with its electrons kept, either over less than 0.2 eV or, if that minimum is no hop away, by a way no higher than its lowest hop. Values are for the settled form unless they say otherwise. Only intact H₂ was searched, and a split pair may lie lower. Its turning is treated as a harmonic vibration, which is crude in a wide void. A hop moves an O or H by over 1.5 Å to another site, or changes what an H is bonded to. It keeps any trapped electrons at every minimum and saddle on its way, and in r²SCAN has a barrier back of at least 0.15 eV. Its barrier is r²SCAN's highest saddle over the start, with no zero-point energy or correction for images. Where it has several, those within 0.1 eV of that one were tested too, and some lower ones, as where its prefactor is large. Its rate adds the waiting time over any of them that lengthens the wait by a quarter or more in some method. An untested one may still be the slowest. A rate is along that one way, and counts no time in any minimum but the start. A hop's end may fall further. A single hop may be undone, so these aren't the activation energies of diffusion. A hop is a site's lowest of its sort in r²SCAN, even where the defect would sooner ionise. A site has no value where none of that sort was converged, and may have none where its search suggests a lower one, so those that have one needn't be typical. Nor has it one in a method in which the hop is shallow, with a filled level at its start or a counted saddle over the conduction edge or within 0.3 eV of it. Against the RPA at the same structures, 36 barriers of defects with H were on average 12% lower in r²SCAN, and 7 to 8% in HSE06 and DD-PBE0, while HISS's scattered by 12%. For 24 of bare vacancies, the root mean square difference was 5% in HSE06 and DD-PBE0, 10% in r²SCAN and 14% in HISS. Converged again in cells eight times as large, in r²SCAN at the lower cutoff, 61 barriers moved by 0.10 eV (root mean square; 12% of their mean), and most where the defect rearranges the film widely. Nine more had saddles whose filled level lay over r²SCAN's conduction edge or within 0.3 eV of it, and at least four of those ionised. Even with their electrons kept at the defect, the nine fell by 25% on average (17% in HSE06 at those structures), and two by over 75%. We found no measured barrier or rate that is known to be this defect's, so these values are unchecked. Models of films' anneals and transistors' drift that were built on like calculations have missed their tests against measurements."], "members": [{"member": "cell 1, site 92", "r²SCAN": 0.75, "HSE06": 0.83, "DD-PBE0": 0.87, "HISS": 0.99, "HSE06, relaxed": 0.84}, {"member": "cell 2, site 144", "r²SCAN": 0.52, "HSE06": 0.51, "DD-PBE0": 0.52, "HISS": 0.57, "HSE06, relaxed": 0.51}, {"member": "cell 3, site 74", "r²SCAN": 1.05, "HSE06": 1.08, "DD-PBE0": 1.12, "HISS": 1.27, "HSE06, relaxed": 1.08}, {"member": "cell 4, site 124", "r²SCAN": 0.31, "HSE06": 0.31, "DD-PBE0": 0.32, "HISS": 0.39, "HSE06, relaxed": 0.31}, {"member": "cell 5, site 155", "r²SCAN": 0.68, "HSE06": 0.63, "DD-PBE0": 0.63, "HISS": 0.65, "HSE06, relaxed": 0.63}, {"member": "cell 6, site 122", "r²SCAN": 1.13, "HSE06": 1.2, "DD-PBE0": 1.24, "HISS": 1.36, "HSE06, relaxed": 1.2}, {"member": "cell 7, site 104", "r²SCAN": 0.98, "HSE06": 1.09, "DD-PBE0": 1.15, "HISS": 1.3, "HSE06, relaxed": 1.09}, {"member": "cell 8, site 129", "r²SCAN": 0.6, "HSE06": 0.64, "DD-PBE0": 0.69, "HISS": 0.82, "HSE06, relaxed": 0.65}], "agreement": {"margin": 0.05, "all methods": {"on_each_member's_sign": {"agree": 8, "disagree": 0}, "on_each_pair's_order": {"agree": 26, "disagree": 1, "too_close_to_tell": 1}}, "HSE06 against r²SCAN": {"on_each_member's_sign": {"agree": 8, "disagree": 0}, "on_each_pair's_order": {"agree": 26, "disagree": 0, "too_close_to_tell": 2}, "mean_difference": 0.0338, "mean_absolute_difference_as_percent_of_the_mean_size": 6.5, "mean_absolute_difference_in_changes_between_members_as_percent_of_their_mean_size": 18.6}, "DD-PBE0 against r²SCAN": {"on_each_member's_sign": {"agree": 8, "disagree": 0}, "on_each_pair's_order": {"agree": 26, "disagree": 1, "too_close_to_tell": 1}, "mean_difference": 0.065, "mean_absolute_difference_as_percent_of_the_mean_size": 10.3, "mean_absolute_difference_in_changes_between_members_as_percent_of_their_mean_size": 25.6}, "HISS against r²SCAN": {"on_each_member's_sign": {"agree": 8, "disagree": 0}, "on_each_pair's_order": {"agree": 26, "disagree": 1, "too_close_to_tell": 1}, "mean_difference": 0.166, "mean_absolute_difference_as_percent_of_the_mean_size": 23.1, "mean_absolute_difference_in_changes_between_members_as_percent_of_their_mean_size": 40.1}, "HSE06, relaxed against r²SCAN": {"on_each_member's_sign": {"agree": 8, "disagree": 0}, "on_each_pair's_order": {"agree": 26, "disagree": 0, "too_close_to_tell": 2}, "mean_difference": 0.0363, "mean_absolute_difference_as_percent_of_the_mean_size": 6.8, "mean_absolute_difference_in_changes_between_members_as_percent_of_their_mean_size": 19.3}}}]}